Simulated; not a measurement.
{"formula": "InNb(PO4)2", "space_group": "C2/m", "property": "spin–orbit splittings at the band edges", "method": {"name": "r²SCAN with spin–orbit coupling", "program": "dft", "known_error": "In our tests on 11 semiconductors with no atom heavier than tellurium, r²SCAN's split-off energies were typically 5% under the measured ones (in Carrier and Wei, arXiv:cond-mat/0403409), while its gaps are usually too narrow, and its spin splittings have had only one test against measurement (Sakano et al., arXiv:1205.3005)."}, "notes": ["The bands, and so the gap, were made self-consistent with spin–orbit coupling, with no atom moved.", "The crystal has an inversion, which with time reversal keeps every level twofold, so no band's spins are split.", "Coordinates of k are in the reciprocal axes of the conventional cell.", "The remaining notes are on the crystal's structure and ground state.", "The gap in r²SCAN is typically 20 to 30% too narrow, by our tests."], "values": {"r²SCAN_gap_without_the_coupling_eV": 2.07, "r²SCAN_gap_with_the_coupling_eV": 2.06, "valence_top_at": "near k = (1, 0.14, −0.5)", "conduction_bottom_at": "zone-boundary point k = (0, 0, 0.5)", "valence_spin_splitting_meV": 0, "valence_spin_splitting_coefficient_α_eV_Å": 0, "conduction_spin_splitting_meV": 0, "conduction_spin_splitting_coefficient_α_eV_Å": 0}, "structure": {"cell": {"a": 8.609, "b": 5.254, "c": 8.346, "beta": 91.72}, "sites": [["In", "2a", 0, 0, 0], ["Nb", "2c", 0, 0, 0.5], ["P", "4i", 0.353, 0, 0.7043], ["O", "4i", 0.2134, 0, 0.5805], ["O", "4i", 0.3067, 0, 0.8735], ["O", "8j", 0.0479, 0.2636, 0.3398]], "relaxed_in": "r²SCAN", "starting_structure": "a calculated one, made by putting other elements into a structure from the Materials Project or the Crystallography Open Database and relaxing it with the learned potential PET-OMat"}, "ground_state": {"method": "r²SCAN", "program": "dft", "energy_above_hull_meV_per_atom": 78, "magnetic_order": "none"}, "notes_on_the_results": {"notes": ["Without the coupling, neither edge is a threefold level that lies clear of the other bands, so no split-off energy is given."]}, "run_times": {"this_property": ["r²SCAN+SOC single point with band energies (12 atoms, 48 k-points, with a search for the band edges over many further k-points): 13 s on 16 vCPUs (AMD EPYC)."]}}